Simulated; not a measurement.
{"formula": "K2ZrSe3", "space_group": "Cmcm", "property": "orbital make-up of the electronic states", "method": {"name": "r²SCAN+rVV10, with Löwdin's projections of the states", "program": "our DFT code", "known_error": "In our tests on 61 crystals, our DFT code and VASP agreed within 0.05 eV on a centre and 1 point on a share nine times in ten, but another choice of orbitals often changes a share by 10 to 60% of itself, and typically moves a centre by 0.1 eV, or by 0.3 for an early metal's d and 0.7 for a metal's p."}, "notes": ["Our DFT code projects the states on free atoms' orbitals, made orthogonal by Löwdin's method, and our own script averages over energy, so counts and shares are approximate.", "A shell's centre is the mean energy of the middle 80% of its filled states, over all its element's atoms, and its marks are the means around their 10% and 90% points. Its count includes its share of the bonds, so a formally empty shell has one too.", "Energies are from the valence-band top, and states are counted down to −17 eV. A shell may have gaps between its marks, so its centre is a mean and needn't be a level. Weight in a distant band can pull a mark far out, and the centre too.", "The shares of the highest filled and the lowest empty state are means over any states that are degenerate with them. Those within 0.3 eV can differ, since a flatter band nearby can outweigh that state.", "The rest of the states lies in shells that aren't named, such as most elements' outer s, or in no orbital, as between the atoms. Most metals' empty p shells aren't projected on, so their neighbours' counts and shares take in part of that weight.", "These states are calculated without spin–orbit coupling, which would split Se 4p.", "The remaining notes are on the crystal's structure and ground state.", "The gap in r²SCAN+rVV10 is typically 20 to 30% too narrow, by our tests."], "values": {"filled_shells": {"K 3p": {"electrons_per_atom": 6.0, "centre_eV": -13.67, "lower_mark_eV": -13.8, "upper_mark_eV": -13.6}, "Zr 4d": {"electrons_per_atom": 2.7, "centre_eV": null, "lower_mark_eV": null, "upper_mark_eV": -1.2}, "Se 4p": {"electrons_per_atom": 4.8, "centre_eV": -1.82, "lower_mark_eV": -3.1, "upper_mark_eV": -0.7}}, "shares_within_0.3_eV_of_the_valence_band_top_percent": {"Se 4p": 95, "Zr 4d": 3, "the rest": 2}, "shares_within_0.3_eV_of_the_conduction_band_bottom_percent": {"Zr 4d": 79, "Se 4p": 11, "the rest": 10}, "shares_of_the_highest_filled_state_percent": {"Se 4p": 98, "the rest": 2}, "shares_of_the_lowest_empty_state_percent": {"Zr 4d": 79, "Se 4p": 9, "the rest": 12}}, "structure": {"cell": {"a": 12.277, "b": 8.726, "c": 7.121}, "sites": [["K", "8g", 0.1615, 0.1699, 0.25], ["Zr", "4c", 0, 0.5891, 0.25], ["Se", "4c", 0, 0.8705, 0.25], ["Se", "8e", 0.3521, 0, 0]], "relaxed_in": "r²SCAN+rVV10", "starting_structure": "a calculated one from the Alexandria database"}, "ground_state": {"method": "r²SCAN+rVV10", "program": "our DFT code", "energy_above_hull_meV_per_atom": 29, "magnetic_order": "none"}, "notes_on_the_results": {"notes": ["Part of Zr 4d lies far down, among the s bands, which pull its lower mark down to −8.0 eV, and can pull its centre too, which comes out at −2.43 eV, so neither is given as a value.", "The highest energy at which K 3p holds most of the states is −13.58 eV, and the next band begins 0.90 eV above that.", "The remaining notes are on the crystal's structure and ground state.", "The crystal lies 29 meV per atom above another structure of this formula, one built by analogy with a form of Na₂ZrSe₃, in space group C2/m."]}, "run_times": {"this_property": ["Our DFT code, r²SCAN+rVV10 single point with density of states (12 atoms, 4×4×4 k-mesh, 8×8×8 k-mesh for the density of states): 32 s on 16 vCPUs (Intel Xeon)."]}}